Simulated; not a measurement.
{"formula": "SrCaGa2Si2", "space_group": "P6_3/mmc", "property": "plasma frequency and Fermi velocity", "method": {"name": "r²SCAN", "program": "The DFT code and BoltzTraP2 26.3.1", "known_error": "In our tests on 28 metals, its plasma frequencies missed the measured ones by 13% in the median and were mostly too high, most of all in the magnets Fe and FeSn, at 1.7 and 2.6 times the measured."}, "notes": ["BoltzTraP2 interpolated the bands from 1104 irreducible k-points. The sums over the Fermi surface are at 300 K, without spin–orbit coupling. The plasma frequency is Drude's, unscreened. All electrons are taken to have one mean free path λ, which isn't calculated. Correlations that make electrons heavier are left out."], "values": {"plasma_frequency_eV": 3.13, "rms_fermi_velocity_1e5_m_per_s": 4.48, "resistivity_times_mean_free_path_1e-16_ohm_m2": 23.3, "lowest_plasma_frequency_eV": 3.12, "highest_plasma_frequency_eV": 3.13, "resistivity_times_mean_free_path_along_best_axis_1e-16_ohm_m2": 22.7, "resistivity_times_mean_free_path_along_worst_axis_1e-16_ohm_m2": 24.6}, "structure": {"cell": {"a": 4.15, "c": 18.243}, "sites": [["Sr", "2a", 0, 0, 0], ["Ca", "2b", 0, 0, 0.25], ["Ga", "4f", "1/3", "2/3", 0.1468], ["Si", "4f", "1/3", "2/3", 0.6207]], "relaxed_in": "r²SCAN", "starting_structure": "a calculated one from the Open Quantum Materials Database"}, "ground_state": {"method": "r²SCAN", "program": "dft", "energy_above_hull_meV_per_atom": 0, "magnetic_order": "none"}, "notes_on_the_results": {"notes": ["The plasma frequency is 3.13 eV in the ab plane and 3.12 along c, with a root mean square of 3.13. On their own k-mesh, these sums have 0.42 states per eV and atom at the Fermi level.", "The resistivity times λ is 22.7 × 10⁻¹⁶ Ω m² in the ab plane and 24.6 along c, with a harmonic mean of 23.3."]}, "run_times": {"this_property": ["r²SCAN single point with band energies (12 atoms, 300 k-points, bands at 32 k-points): 25 s on 4 vCPUs (AMD EPYC).", "r²SCAN single point with band energies, 8 runs (12 atoms, 300 k-points): from 10 s (bands at 156 k-points) to 27 s (bands at 1,104 k-points) on 16 vCPUs (AMD EPYC), summing to 2.2 min.", "BoltzTraP2, band interpolation and Boltzmann transport, 5 runs (12 atoms, 6 bands): from 4 s (32 irreducible k-points) to 13 s (1,104 irreducible k-points) on 4 vCPUs (AMD EPYC), summing to 31 s.", "Together these used 40 vCPU-minutes."]}}